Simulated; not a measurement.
{"formula": "UScTc2", "space_group": "P4/mmm", "property": "orbital make-up of the electronic states", "method": {"name": "r²SCAN, with Löwdin's projections of the states", "program": "our DFT code", "known_error": "In our tests on 61 crystals, our DFT code and VASP agreed within 0.05 eV on a centre and 1 point on a share nine times in ten, but another choice of orbitals often changes a share by 10 to 60% of itself, and typically moves a centre by 0.1 eV, or by 0.3 for an early metal's d and 0.7 for a metal's p."}, "notes": ["Our DFT code projects the states on free atoms' orbitals, made orthogonal by Löwdin's method, and our own script averages over energy, so counts and shares are approximate.", "A shell's centre is the mean energy of the middle 80% of its filled states, over all its element's atoms, and its marks are the means around their 10% and 90% points. Its count includes its share of the bonds, so a formally empty shell has one too.", "Energies are from the Fermi level, and states are counted down to −12 eV, or −17 for U 6d and Sc 3d. A shell may have gaps between its marks, so its centre is a mean and needn't be a level. Weight in a distant band can pull a mark far out, and the centre too.", "In reality the 5f states of U are much changed by spin–orbit coupling and by correlation, which are left out, so their figures are only a rough guide.", "Densities of states are of both spins, and are converged to about 5%, except beside narrow peaks and in dips. Those at the Fermi level are averaged over about 0.1 eV, so beside a steep edge they take in its tail.", "The rest of the states lies in shells that aren't named, such as most elements' outer s, or in no orbital, as between the atoms. Most metals' empty p shells aren't projected on, so their neighbours' counts and shares take in part of that weight.", "The d shells of U and Sc are wide enough to take in part of the neighbours' states, so their weight in the filled states and at the Fermi level can be too high.", "The remaining notes are on the crystal's structure and ground state.", "A partly filled 5f shell has several states in r²SCAN, and a calculation can end in one that is up to 0.1 eV per atom above the lowest, with another gap and another ranking of the magnetic orders. In our tests, r²SCAN's volumes for metals with moments on uranium ran from 4% too small to 7% too large.", "DFT can miss strong correlation in the 5f bands of uranium, so the real states at the Fermi level may be quite different."], "caution": "The crystal's structure or ground state is in some doubt; see the notes after the results.", "values": {"filled_shells": {"U 6d": {"electrons_per_atom": 3.2, "centre_eV": -3.08, "lower_mark_eV": -4.4, "upper_mark_eV": -1.1}, "U 5f": {"electrons_per_atom": 2.8, "centre_eV": -1.44, "lower_mark_eV": -3.3, "upper_mark_eV": -0.2}, "Sc 3d": {"electrons_per_atom": 1.7, "centre_eV": -1.89, "lower_mark_eV": -3.6, "upper_mark_eV": -0.6}, "Tc 4d": {"electrons_per_atom": 6.1, "centre_eV": -2.25, "lower_mark_eV": -3.9, "upper_mark_eV": -0.7}}, "states_at_the_fermi_level_per_eV_per_atom": 0.82, "mean_states_per_eV_per_atom_in_ranges_from_the_fermi_level": {"−1.5 to 0 eV": 1.09, "−0.3 to 0 eV": 0.77, "0 to 0.3 eV": 1.05, "0 to 1.5 eV": 1.62}, "shares_at_the_fermi_level_percent": {"U 5f": 50, "Tc 4d": 22, "Sc 3d": 11, "U 6d": 6, "the rest": 11}, "states_at_the_fermi_level_per_eV_per_atom_of_its_element": {"U 6d": 0.19, "U 5f": 1.65, "Sc 3d": 0.36, "Tc 4d": 0.36}}, "structure": {"cell": {"a": 3.314, "c": 6.546}, "sites": [["U", "1a", 0, 0, 0], ["Sc", "1b", 0, 0, 0.5], ["Tc", "2h", 0.5, 0.5, 0.2229]], "relaxed_in": "r²SCAN", "starting_structure": "a calculated one from the Open Quantum Materials Database"}, "ground_state": {"method": "r²SCAN", "program": "our DFT code", "energy_above_hull_meV_per_atom": 77, "magnetic_order": "ferromagnetic", "kind_of_order_is_decided_in_this_method": false}, "notes_on_the_results": {"notes": ["Within 1.5 eV of the Fermi level the density of states, per eV and atom and averaged over about 0.1 eV, is highest (3.00) at the upper end of that range. Within 1.5 eV of the Fermi level it is lowest (0.76) at −0.20 eV.", "The remaining notes are on the crystal's structure and ground state.", "The crystal lies 77 meV per atom above another structure of this formula, one from our own calculations in space group C2/m.", "The ground state's moments on uranium are the spins alone, without the orbital moments that spin–orbit coupling brings. The real moments on uranium, and their order, may be quite different, and in many such metals they vanish.", "The magnetic order is undecided, since the lowest states are too close to rank with confidence. DFT often gives a metal weak moments that the real one lacks, so this one's may not be real.", "The moments vanish in a run with spin–orbit coupling, so the magnetic order that is given may exist only without it."]}, "run_times": {"this_property": ["Our DFT code, r²SCAN single point with density of states (4 atoms, 726 k-points, 4,000-point k-mesh for the density of states, spin-polarised): 48 s on 4 vCPUs (AMD EPYC).", "Our DFT code, r²SCAN single point with density of states (4 atoms, 2,048 k-points, 4,000-point k-mesh for the density of states, spin-polarised): 38 s on 16 vCPUs (AMD EPYC).", "Together these used 13 vCPU-minutes."]}}